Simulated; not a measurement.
{"formula": "C11H12OS2", "space_group": "P-1", "property": "spin–orbit splittings at the band edges", "method": {"name": "r²SCAN with spin–orbit coupling", "program": "dft", "known_error": "In our tests on 11 semiconductors with no atom heavier than tellurium, r²SCAN's split-off energies were typically 5% under the measured ones (in Carrier and Wei, arXiv:cond-mat/0403409), while its gaps are usually too narrow, and its spin splittings have had only one test against measurement (Sakano et al., arXiv:1205.3005)."}, "notes": ["The bands, and so the gap, were made self-consistent with spin–orbit coupling, with no atom moved.", "The crystal has an inversion, which with time reversal keeps every level twofold, so no band's spins are split.", "Coordinates of k are in the reciprocal axes of the conventional cell.", "The remaining notes are on the crystal's structure and ground state.", "In a crystal of molecules, the gap in r²SCAN+rVV10 was typically 35 to 45% narrower than by G₀W₀ in our tests."], "structure": {"cell": {"a": 4.977, "b": 7.899, "c": 14.076, "alpha": 83.07, "beta": 90.01, "gamma": 73.89}, "sites": [["C", "2i", 0.0123, 0.3054, 0.2115], ["C", "2i", 0.0477, 0.0076, 0.1211], ["C", "2i", 0.1032, 0.6818, 0.4959], ["C", "2i", 0.1131, 0.9677, 0.7973], ["C", "2i", 0.1252, 0.8173, 0.752], ["C", "2i", 0.1626, 0.2845, 0.1278], ["C", "2i", 0.1808, 0.1321, 0.0843], ["C", "2i", 0.2658, 0.0962, 0.7643], ["C", "2i", 0.299, 0.4205, 0.0844], ["C", "2i", 0.4118, 0.0897, 0.6806], ["C", "2i", 0.4386, 0.7905, 0.3562], ["H", "2i", -0.0035, 0.4221, 0.247], ["H", "2i", 0.0211, 0.3307, 0.5651], ["H", "2i", 0.0329, 0.2717, 0.4463], ["H", "2i", 0.0652, 0.8903, 0.0863], ["H", "2i", 0.2855, 0.4321, 0.0064], ["H", "2i", 0.2537, 0.5552, 0.5212], ["H", "2i", 0.2499, 0.7914, 0.6895], ["H", "2i", 0.2988, 0.1129, 0.0197], ["H", "2i", 0.3674, 0.2997, 0.7913], ["H", "2i", 0.2029, 0.5505, 0.1071], ["H", "2i", 0.4098, -0.0162, 0.6386], ["H", "2i", 0.5212, 0.3822, 0.1058], ["O", "2i", 0.2555, 0.2191, 0.8213], ["S", "2i", 0.279, 0.8483, 0.4628], ["S", "2i", 0.4085, 0.6127, 0.3067]], "relaxed_in": "r²SCAN+rVV10", "starting_structure": "a measured one from the Crystallography Open Database"}, "values": {"r²SCAN_gap_without_the_coupling_eV": 2.33, "r²SCAN_gap_with_the_coupling_eV": 2.33, "valence_top_at": "near k = (−0.49, 0.02, 0.54)", "conduction_bottom_at": "near k = (0.44, 0.25, −0.33)", "valence_spin_splitting_meV": 0, "valence_spin_splitting_coefficient_α_eV_Å": 0, "conduction_spin_splitting_meV": 0, "conduction_spin_splitting_coefficient_α_eV_Å": 0}, "ground_state": {"method": "r²SCAN+rVV10", "program": "dft", "energy_above_hull_meV_per_atom": 140, "magnetic_order": "none"}, "notes_on_the_results": {"notes": ["Without the coupling, neither edge is a threefold level that lies clear of the other bands, so no split-off energy is given.", "The remaining notes are on the crystal's structure and ground state.", "Its volume ends 7% smaller than in the measured structure from which it began. The calculation leaves out thermal and zero-point expansion."]}, "run_times": {"this_property": ["r²SCAN single point, 2 runs (52 atoms): 13 s (84 k-points) and 14 s (24 k-points) on 16 vCPUs.", "r²SCAN single point with band energies, 3 runs (52 atoms, 24 k-points): from 7 s (bands at 23 k-points) to 12 s (bands at 84 k-points) on 16 vCPUs (AMD EPYC), summing to 28 s.", "r²SCAN+SOC single point with band energies (52 atoms, 24 k-points, with a search for the band edges over many further k-points): 16 s on 16 vCPUs (AMD EPYC).", "Together these used 19 vCPU-minutes."]}}